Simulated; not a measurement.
{"film": "amorphous In–Ga oxide (In:Ga = 3:1)", "defect": "one added H", "method": "Plane-wave PAW DFT in VASP 6.6.1, with the potentials In_d, Ga_d_GW, Zn, O and H, at 450 eV, in a periodic amorphous cell of about 72 metal atoms, made self-consistent at the one k-point (¼, ¼, ¼). Each run begins with a rough one in PBEsol, which in a charged cell gives a BRMIX warning, as it starts from neutral atoms. Every run is a single point at a structure that r²SCAN relaxed in our DFT code, in a cell that a learned potential had quenched. A defect's structure is a minimum from a search about one site. It needn't be the lowest there, nor its charge the stable one. The cell has one defect for about 100 O, and a uniform background cancels any charge. Its O are matched to the perfect film's by the least movement, which also names any vacant site, and a distance from the defect is from the nearest of that site and its H. r²SCAN and LAK are meta-GGAs, and HSE06 is a screened hybrid. A shift is a core electron's binding energy, as XPS sees it, less its element's mean in the perfect cell. An initial-state shift has no hole, and is that of the depth of r²SCAN's 1s level, for the metals too. A shift with the hole comes from the cost in total energy of taking an electron from one atom's O 1s, In 3d, Ga 2p or Zn 2p shell and out of the cell, while the valence electrons relax, without spin, and the atoms and the other core electrons are held. That cost less the 1s level's depth is set against its mean over eight O, or two atoms of that metal, drawn at random from the perfect cell, and the difference is added to the initial-state shift. A defect's cell is aligned with the perfect one on the levels of the half of the atoms that lie furthest from the defect. The atoms described are any hydroxyl's O, the nearest metal to any H on metal and, where electrons are trapped, the nearby metal or pair of metals whose spheres gain most s electrons in r²SCAN. Beside an H, those must also match the metals that hold the electrons in our DFT code. If that leaves no O or no metal, the most changed one is added, which is that within 4 Å whose 1s level the defect moves most, up or down. In, Ga and Zn count as bonded to O within 2.65, 2.35 and 2.5 Å, and to H within 2.45, 2.2 and 2.25, and H to O within 1.3.", "film's_making": "The film is modelled by 8 cubic, periodic and stoichiometric cells of 180 atoms, with no surface and no hydrogen of their own. A learned potential cooled each from a melt, at 10 K/ps from 1,900 to 700 K, at no pressure. r²SCAN relaxed the cells to zero pressure, though a cube keeps a shear stress of about 1 GPa, and aged them: it put a vacancy (neutral, and +2) or a proton at each O, or a hydride beside each metal atom, relaxed, undid that and relaxed again, and kept any form that was over 0.04 eV lower with no O–O or metal–metal bond. A wider search can still find lower ones. A sputtered or ALD film isn't made so, and its structure may differ.", "known_errors": "An initial-state shift can have the wrong sign beside a defect: in our first 450 or so defects, r²SCAN's hole added 0.4 to 1.0 eV at a hydroxyl, and took 0.3 to 1.0 eV from a metal with trapped electrons, 0.2 ± 0.1 from a hydride's metal and 0.1 ± 0.2 from an O beside a vacancy. Beside a charged defect that was alone, with no free carriers, the shifts would be roughly 0.2 eV higher for each positive charge and lower for each negative one, which can be 100% of them, and that isn't added. The few drawn atoms leave the zero of the shifts with a hole unsure by about 0.04 eV, or 8% of a shift of 0.5 eV. In five defects' cells, a cutoff of 600 eV or four k-points moved r²SCAN's shifts by at most 0.01 eV, or 2% of their mean size. Between gases, such shifts were within about 5% of those of PySCF with all electrons, though each metal had only two or three gases. No larger cell was tried, and no second code has repeated a film.", "lab_check": "Against hydroxyls' measured O 1s shifts in eight crystalline hydroxides and oxyhydroxides, r²SCAN's were 14% (0.16 eV) off on average, mostly too small, which passes our bar of 25%. LAK's and HSE06's were 12% off. In amorphous InGaZnO₄, ZnGa₂O₄ and ZnAl₂O₄, seven separations of O 1s from a metal's line, less the same in that metal's own oxide, were 92% (0.23 eV) off in r²SCAN, which misses that bar, though the sources themselves scatter by 0.1 to 0.3 eV. The shifts of metal–metal bonds in GaSe and InSe had the right sign and were 33% too small, but are too few for a test. No shift at a vacancy or a hydride was checked.", "series": "XPS shifts: added H atoms in amorphous In–Ga oxide (In:Ga = 3:1)", "cell": {"name": "cell 6, site 169", "atoms_with_no_defect": "In54 Ga18 O108", "side_Å": 13.28, "film's_density_g/cm³": 6.51}, "charge": "+1", "hydrogen_is": "a hydroxyl", "atoms_within_4_Å_of_the_defect_or_described_below,_by_their_numbers_in_this_cell,_xyz_in_Å": "H 180: 0.00 0.00 0.00; O 169: 0.69 -0.58 -0.38; O 155: -1.24 0.61 1.40; In 1: 0.69 0.66 2.36; In 7: -0.60 -2.34 -1.09; O 161: -2.54 -1.07 -0.75; In 12: 1.08 0.19 -2.66; O 111: -0.71 1.35 -2.47; O 126: 1.30 2.29 1.25; In 15: 3.03 -0.97 -0.06; O 141: -0.69 -3.05 0.92; O 167: -0.45 -1.38 -3.01; In 10: -2.92 -0.82 1.42; O 134: 0.93 -1.30 3.00; In 40: -2.02 2.56 1.09; Ga 54: 0.83 -2.78 1.90; In 24: -2.41 0.16 -2.52; O 146: 1.88 2.11 -2.06; Ga 65: 2.45 2.58 -0.31; O 178: 2.83 -0.88 -2.12; O 176: 3.51 1.08 0.02; In 13: -0.01 3.23 -1.95; O 131: 2.38 -2.85 0.84; O 90: -1.46 3.59 -0.59; O 78: 1.21 -3.37 -1.61", "atoms": [{"line": "O 1s of atom 169", "is": "a hydroxyl's O", "neighbours_(and_how_many_O_each_metal_has)": "In at 2.29 Å (6 O), In at 2.40 Å (6 O), In at 2.44 Å (6 O); H at 0.981 Å", "from_the_defect_Å": 0.98, "in_the_perfect_film": "In at 2.14 Å (5 O), In at 2.19 Å (6 O), In at 2.28 Å (6 O)", "moved_from_there_Å": 0.32, "initial-state_shift_in_r²SCAN_eV": 0.78, "of_which_the_change_from_the_perfect_film_eV": 0.85, "shift_with_the_hole_eV": {"r²SCAN": 1.35, "LAK": 1.51, "HSE06": 1.33}}, {"line": "In 3d of atom 15", "is": "the most changed metal within 4 Å", "neighbours": "O at 2.07, 2.11, 2.15, 2.18, 2.26 and 2.40 Å; nearest metal In at 3.16 Å", "from_the_defect_Å": 3.19, "in_the_perfect_film": "O at 2.09, 2.15, 2.17, 2.19, 2.22 and 2.25 Å; nearest metal In at 3.16 Å", "moved_from_there_Å": 0.05, "initial-state_shift_in_r²SCAN_eV": 0.03, "of_which_the_change_from_the_perfect_film_eV": 0.36, "shift_with_the_hole_eV": {"r²SCAN": 0.1, "LAK": 0.1, "HSE06": 0.09}}], "other_atoms_within_4_Å": {"columns": "the atom (and its neighbours), its distance from the defect in Å, its initial-state shift in r²SCAN, and the change in that from the perfect film, in eV", "rows": ["O 155 (In3) 1.97 0.20 0.07", "In 1 (5 O) 2.54 0.61 0.23", "In 7 (6 O) 2.65 0.12 -0.05", "O 161 (In4) 2.86 0.29 0.01", "In 12 (6 O, was 5 O) 2.88 -0.13 -0.06", "O 111 (In3) 2.91 -0.36 -0.04", "O 126 (InGa2) 2.92 0.54 -0.06", "O 141 (In2Ga) 3.26 0.11 0.01", "O 167 (In4) 3.34 0.00 -0.06", "In 10 (5 O) 3.35 0.44 0.20", "O 134 (In3Ga) 3.40 0.68 0.08", "In 40 (5 O) 3.44 -0.15 0.02", "Ga 54 (4 O) 3.47 0.07 0.02", "In 24 (6 O) 3.49 0.01 -0.04", "O 146 (In3Ga) 3.49 -0.15 -0.04", "Ga 65 (5 O) 3.57 0.03 -0.04", "O 178 (In3) 3.64 -0.27 0.02", "O 176 (In3Ga) 3.68 0.16 0.14", "In 13 (5 O) 3.78 -0.08 -0.05", "O 131 (In2Ga2) 3.80 0.71 0.18", "O 90 (In3) 3.92 -0.52 -0.06", "O 78 (In2Ga) 3.92 0.01 0.02"]}, "initial-state_shifts_in_r²SCAN_of_the_cell's_107_O_other_than_a_hydroxyl's": {"mean_change_from_the_perfect_film_of_the_13_within_4_Å_eV": 0.02, "greatest_eV": {"here": 0.82, "at_the_same_sites_in_the_perfect_film": 0.85}, "number_over_+0.8_eV": {"here": 1, "at_the_same_sites_in_the_perfect_film": 3}}, "rough_addition_to_the_shifts_beside_the_defect_if_it_were_alone,_with_no_background_or_free_carriers,_as_a_point_charge_in_the_film's_calculated_static_permittivity_eV": 0.17, "mean_seconds_for_one_hole_on_16_vCPUs,_with_the_last_two_starting_from_r²SCAN's_orbitals": {"the start in PBEsol": 269, "r²SCAN": 430, "LAK": 648, "HSE06": 2819}, "run_times": ["r²SCAN ground state, with core levels and field gradients, in VASP, 2 runs (180 to 181 atoms): 542 to 853 s each on 16 vCPUs (AMD EPYC, Intel Xeon).", "single points with a core hole in r²SCAN, then LAK, then HSE06, in VASP, 2 runs (181 atoms): 3,637 to 4,703 s each on 16 vCPUs (AMD EPYC).", "LAK ground state, with core levels and field gradients, in VASP (181 atoms): 999 s on 16 vCPUs (Intel Xeon).", "HSE06 ground state, with core levels and field gradients, in VASP (181 atoms): 3,188 s on 16 vCPUs (AMD EPYC)."]}